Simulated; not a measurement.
{"layers_of": "CH3O", "formula": "CH3O", "series": "Only the coverage changes.", "face": "Rh(100)", "about": "Part of a network of reactions for the thermal atomic layer deposition of Rh on itself. The slab was cut from the crystal at rev-vdW-DF2's lattice (a = 3.811 Å), and is 7.6 Å thick, with its lowest 60% of atoms held. In rev-vdW-DF2 its surface energy is 14% above that of the lowest face that was tried, (111). In rev-vdW-DF2's tests of this slab with Cl, CO and an adatom, a finer k-mesh than the energies' moved an energy of adsorption by up to 0.01 eV (0.6%), a wider cell (where the site was the same) by 0.007 eV (0.4%), and more held layers by 0.02 eV (1.1%), where the percentages are of those energies' mean size.", "method": "Plane-wave PAW DFT in our DFT code. rev-vdW-DF2 made the structures and vibrations, from starts that learned potentials proposed, and r²SCAN+rVV10, optB88-vdW and RPBE are single points on those structures. optB88-vdW is close kin to rev-vdW-DF2, so their agreement shows little. RPBE has no dispersion, so it binds large fragments too weakly, to the slab and to each other. A star marks what is adsorbed. Energies are electronic, with no zero-point energy unless they say so. PET-MAD ran with D3 dispersion. The slab is Rh80, with its lowest 48 atoms held, in a cell of 1.16 nm² by 25 Å, with a dipole correction. Its k-mesh is 2×2 shifted for structures and 3×3 for energies, which are extrapolated from a Gaussian smearing of 0.2 eV. Each energy had a search for lower electronic states. rev-vdW-DF2's also tested for a magnet, and the other methods have spin only where it found one. Each layer is the lowest that was found with every copy whole and touching the slab, and with no atom of the slab over about 1.8 Å from its site. It has to repeat with the cell, so an order that doesn't fit is missed. Copies may not come within bonding distance, of about 1.25 single bonds, except by metal, Si or B atoms, or as bare P. Nothing here tests a layer against breaking up, or against a compound of the film.", "known_errors": ["Against 9 binding energies of H, O and small molecules on Ru, Rh and Ir, derived from measurements, the mean absolute error was 0.33 eV (29% of the mean size) in rev-vdW-DF2, 0.49 (43%) in r²SCAN+rVV10, 0.33 (29%) in optB88-vdW and 0.29 (25%) in RPBE. In rev-vdW-DF2, all of them were too strong. RPBE's error is mostly that of NH₃ and two alkanes, which it binds too weakly or not at all. In rev-vdW-DF2, 7 differences between them of over 0.2 eV (0.61 on average) were 25% off, and 100% had the right sign. So rev-vdW-DF2 missed our pass mark (0.2 eV and 25%, with differences under 50% off and 85% right in sign). Trends between faces are barely tested. No measured case had a halogen, a precursor or a large ligand, or was on Mo or a compound.", "Against the 7 densest layers seen in vacuum on Ru and Rh, the mean absolute error was 0.10 of a layer (17% of the mean size) in rev-vdW-DF2, 0.14 (23%) in r²SCAN+rVV10, 0.10 (17%) in optB88-vdW and 0.08 (14%) in RPBE. Ours end where one more molecule binds by under 30 kT, partly at assumed temperatures, and Cl's and Br's were 56% and 31% too dense in rev-vdW-DF2, though slow sticking may limit the measured ones. Against 2 measured falls of binding with coverage on Ru, the mean absolute error was 0.18 eV (41% of the mean size) in rev-vdW-DF2, 0.15 (34%) in r²SCAN+rVV10, 0.18 (40%) in optB88-vdW and 0.07 (16%) in RPBE. So rev-vdW-DF2 met our pass mark (20% in the layers, and 0.2 eV and 50% in the falls). No measured case was of a large ligand, or on Mo or a compound.", "For 42 random fragments and faces, a search twice as long from another seed differed by 0.010 eV a copy on average over 216 counts (4% of their mean change with coverage), and 0.24 at worst, where no atom of the slab had moved by over 0.8 Å. Where one had, it was 0.037 eV a copy on average over 69 counts (11% of their mean change with coverage), and 0.23 at worst.", "In 54 random cases with no spin in the narrower cells, VASP's r²SCAN+rVV10 gave the changes in a copy's mean energy with coverage within 0.011 eV of this program's on average (2.4% of their mean size), and 0.05 eV at worst."], "search": "At each count the learned potential PET-MAD began 80 to 96 relaxations, of ordered and random arrangements and of changes to the lowest. Another learned potential also ranked the lowest, with short anneals. DFT relaxed up to 4 of each count, and a lower one may exist.", "reaction": "CH4(g) + H2O(g) → CH3O* + 1.5 H2(g)", "how_to_read": "A further copy's energy is the mean for those added since the row before. Structures have z from the clean slab's highest atom, and leave out H. Distances between copies leave out H. Only the last listed copy vibrates, with everything else still, and it needn't be a typical one.", "clean_face_in_rev-vdW-DF2": {"sides_Å": [[10.78, 0.0], [0.0, 10.78]], "repeats_of_its_smallest_cell": 16, "work_function_eV": 5.37, "highest_atoms_Å": "Rh 1.35 1.35 -1.82; Rh 1.35 4.04 -1.82; Rh 1.35 6.74 -1.82; Rh 1.35 9.43 -1.82; Rh 4.04 1.35 -1.82; Rh 4.04 4.04 -1.82; Rh 4.04 6.74 -1.82; Rh 4.04 9.43 -1.82; Rh 6.74 1.35 -1.82; Rh 6.74 4.04 -1.82; Rh 6.74 6.74 -1.82; Rh 6.74 9.43 -1.82; Rh 9.43 1.35 -1.82; Rh 9.43 4.04 -1.82; Rh 9.43 6.74 -1.82; Rh 9.43 9.43 -1.82; Rh 0.00 0.00 0.00; Rh 0.00 2.70 0.00; Rh 0.00 5.39 0.00; Rh 0.00 8.09 0.00; Rh 2.70 0.00 0.00; Rh 2.70 2.70 0.00; Rh 2.70 5.39 0.00; Rh 2.70 8.09 0.00; Rh 5.39 0.00 0.00; Rh 5.39 2.70 0.00; Rh 5.39 5.39 0.00; Rh 5.39 8.09 0.00; Rh 8.09 0.00 0.00; Rh 8.09 2.69 0.00; Rh 8.08 5.39 0.00; Rh 8.09 8.09 0.00"}, "layers": [{"copies": 1, "per_nm²": 0.9, "each_further_copy_eV": {"rev-vdW-DF2": 0.66, "r²SCAN+rVV10": 0.6, "optB88-vdW": 0.57, "RPBE": 1.45, "range": "0.88 eV, 107% of their mean size (0.09 eV without RPBE)", "signs": "agree"}, "in_rev-vdW-DF2": {"copies_by_their_bonds": {"O to 2 Rh": 1}, "bonds_to_the_slab_Å": {"O–Rh": "2.06"}, "mean_bader_charge_e": -0.41, "work_function_eV": 5.01, "largest_move_of_a_slab_atom_Å": 0.1, "the_last_copy's_wavenumbers_cm-1": "67 122 161 216 345 357 970 1095 1120 1389 1402 1412 2808 2946 2994", "structure_Å": "C 1.35 6.20 2.68; O 1.35 5.28 1.59"}}, {"copies": 3, "per_nm²": 2.6, "each_further_copy_eV": {"rev-vdW-DF2": 0.68, "r²SCAN+rVV10": 0.62, "optB88-vdW": 0.59, "RPBE": 1.55, "range": "0.96 eV, 112% of their mean size (0.09 eV without RPBE)", "signs": "agree"}, "mean_of_all_copies_eV": {"rev-vdW-DF2": 0.68, "r²SCAN+rVV10": 0.62, "optB88-vdW": 0.58, "RPBE": 1.52}, "in_rev-vdW-DF2": {"copies_by_their_bonds": {"O to 2 Rh": 3}, "bonds_to_the_slab_Å": {"O–Rh": "2.05 to 2.08"}, "to_the_nearest_other_copy_Å": "2.73 to 3.40", "mean_bader_charge_e": -0.41, "work_function_eV": 4.48, "largest_move_of_a_slab_atom_Å": 0.11, "the_last_copy's_wavenumbers_cm-1": "83 133 174 227 338 352 979 1097 1120 1386 1401 1410 2776 2924 2974", "structure_Å": "C 4.07 3.59 2.66; O 4.05 2.69 1.57; C 4.05 9.78 2.62; O 4.05 10.74 1.57; C 1.31 6.29 2.65; O 1.34 5.33 1.60"}}, {"copies": 5, "per_nm²": 4.3, "each_further_copy_eV": {"rev-vdW-DF2": 0.71, "r²SCAN+rVV10": 0.65, "optB88-vdW": 0.59, "RPBE": 1.57, "range": "0.98 eV, 111% of their mean size (0.12 eV without RPBE)", "signs": "agree"}, "mean_of_all_copies_eV": {"rev-vdW-DF2": 0.69, "r²SCAN+rVV10": 0.63, "optB88-vdW": 0.59, "RPBE": 1.54}, "in_rev-vdW-DF2": {"copies_by_their_bonds": {"O to 2 Rh": 5}, "bonds_to_the_slab_Å": {"O–Rh": "2.07 to 2.09"}, "to_the_nearest_other_copy_Å": "3.37 to 3.41", "mean_bader_charge_e": -0.44, "work_function_eV": 4.15, "largest_move_of_a_slab_atom_Å": 0.08, "the_last_copy's_wavenumbers_cm-1": "86 140 185 230 339 348 978 1102 1122 1389 1405 1407 2804 2924 2967", "structure_Å": "C 9.44 3.52 2.66; O 9.44 2.58 1.60; C 6.71 6.11 2.70; O 6.73 5.23 1.59; C 4.03 8.87 2.69; O 4.04 7.96 1.60; C 1.36 0.84 2.68; O 1.36 -0.09 1.60; C 9.43 8.92 2.67; O 9.43 7.97 1.61"}}, {"copies": 7, "per_nm²": 6.0, "each_further_copy_eV": {"rev-vdW-DF2": 0.72, "r²SCAN+rVV10": 0.66, "optB88-vdW": 0.59, "RPBE": 1.68, "range": "1.09 eV, 119% of their mean size (0.13 eV without RPBE)", "signs": "agree"}, "mean_of_all_copies_eV": {"rev-vdW-DF2": 0.7, "r²SCAN+rVV10": 0.64, "optB88-vdW": 0.59, "RPBE": 1.58}, "in_rev-vdW-DF2": {"copies_by_their_bonds": {"O to 2 Rh": 7}, "bonds_to_the_slab_Å": {"O–Rh": "2.08 to 2.09"}, "to_the_nearest_other_copy_Å": "3.37 to 3.42", "mean_bader_charge_e": -0.45, "work_function_eV": 3.92, "largest_move_of_a_slab_atom_Å": 0.08, "the_last_copy's_wavenumbers_cm-1": "108 139 205 230 333 349 987 1107 1125 1390 1404 1412 2834 2920 2953", "structure_Å": "C 1.35 6.19 2.69; O 1.35 5.26 1.61; C 9.41 8.95 2.66; O 9.43 7.99 1.61; C 4.06 3.44 2.69; O 4.05 2.53 1.60; C 4.07 8.95 2.66; O 4.05 7.99 1.61; C 1.35 0.80 2.67; O 1.35 -0.13 1.60; C 9.41 3.44 2.69; O 9.43 2.53 1.60; C 6.74 6.17 2.70; O 6.74 5.26 1.61"}}, {"copies": 8, "per_nm²": 6.9, "each_further_copy_eV": {"rev-vdW-DF2": 0.72, "r²SCAN+rVV10": 0.67, "optB88-vdW": 0.58, "RPBE": 1.75, "range": "1.17 eV, 126% of their mean size (0.14 eV without RPBE)", "signs": "agree"}, "mean_of_all_copies_eV": {"rev-vdW-DF2": 0.7, "r²SCAN+rVV10": 0.64, "optB88-vdW": 0.59, "RPBE": 1.6}, "in_rev-vdW-DF2": {"copies_by_their_bonds": {"O to 2 Rh": 8}, "bonds_to_the_slab_Å": {"O–Rh": "2.09"}, "to_the_nearest_other_copy_Å": "3.39 to 3.40", "mean_bader_charge_e": -0.45, "work_function_eV": 3.86, "largest_move_of_a_slab_atom_Å": 0.05, "the_last_copy's_wavenumbers_cm-1": "112 139 216 234 334 347 986 1107 1124 1390 1403 1413 2829 2915 2949", "structure_Å": "C 9.43 3.49 2.68; O 9.43 2.56 1.61; C 9.43 8.88 2.68; O 9.43 7.96 1.61; C 4.04 8.88 2.68; O 4.04 7.95 1.61; C 1.35 0.80 2.68; O 1.35 -0.13 1.61; C 6.74 6.19 2.68; O 6.74 5.26 1.61; C 6.74 0.80 2.68; O 6.74 -0.13 1.61; C 1.35 6.19 2.68; O 1.35 5.26 1.61; C 4.04 3.49 2.68; O 4.04 2.56 1.61"}}, {"copies": 9, "per_nm²": 7.7, "each_further_copy_eV": {"rev-vdW-DF2": 1.64, "r²SCAN+rVV10": 1.53, "optB88-vdW": 1.5, "RPBE": 2.75, "range": "1.25 eV, 67% of their mean size (0.14 eV without RPBE)", "signs": "agree"}, "mean_of_all_copies_eV": {"rev-vdW-DF2": 0.8, "r²SCAN+rVV10": 0.74, "optB88-vdW": 0.69, "RPBE": 1.73}, "in_rev-vdW-DF2": {"copies_by_their_bonds": {"O to 2 Rh": 9}, "bonds_to_the_slab_Å": {"O–Rh": "2.03 to 2.15"}, "to_the_nearest_other_copy_Å": "2.77 to 3.44", "mean_bader_charge_e": -0.45, "work_function_eV": 3.7, "largest_move_of_a_slab_atom_Å": 0.19, "the_last_copy's_wavenumbers_cm-1": "134 195 239 245 308 379 989 1099 1122 1380 1409 1445 2902 2968 3027", "structure_Å": "C 9.11 0.68 2.79; O 9.24 -0.21 1.68; C 1.67 0.55 2.76; O 1.51 -0.23 1.59; C 8.76 6.82 2.71; O 7.87 6.77 1.61; C 6.05 9.44 2.73; O 5.18 9.42 1.61; C 0.65 4.19 2.75; O -0.23 4.08 1.64; C 1.25 8.11 2.87; O 1.32 7.61 1.54; C 7.20 3.61 2.70; O 6.96 2.64 1.69; C 4.10 6.27 2.67; O 4.07 5.35 1.60; C 4.10 2.69 2.93; O 3.96 2.24 1.59"}}, {"copies": 10, "per_nm²": 8.6, "each_further_copy_eV": {"rev-vdW-DF2": 2.16, "r²SCAN+rVV10": 1.97, "optB88-vdW": 2.03, "RPBE": 3.65, "range": "1.68 eV, 69% of their mean size (0.19 eV without RPBE)", "signs": "agree"}, "mean_of_all_copies_eV": {"rev-vdW-DF2": 0.94, "r²SCAN+rVV10": 0.86, "optB88-vdW": 0.82, "RPBE": 1.92}, "in_rev-vdW-DF2": {"copies_by_their_bonds": {"O to 2 Rh": 9, "O to 3 Rh": 1}, "bonds_to_the_slab_Å": {"O–Rh": "2.04 to 2.36"}, "to_the_nearest_other_copy_Å": "2.91 to 3.08", "mean_bader_charge_e": -0.45, "work_function_eV": 3.54, "largest_move_of_a_slab_atom_Å": 0.2, "the_last_copy_is_bonded": "O to 2 Rh", "the_last_copy's_wavenumbers_cm-1": "136 189 245 284 338 403 993 1100 1119 1384 1418 1444 2925 2974 3036", "structure_Å": "C 1.65 1.05 2.65; O 1.51 0.04 1.66; C 6.46 1.17 2.64; O 6.57 0.16 1.65; C 9.79 7.37 2.78; O 9.71 7.05 1.39; C 3.98 3.45 2.63; O 4.01 2.52 1.58; C 3.48 8.86 2.75; O 3.76 7.93 1.70; C 6.71 5.19 2.87; O 6.69 4.77 1.51; C 1.68 5.84 2.75; O 1.51 5.02 1.60; C 9.56 3.47 2.69; O 9.48 2.57 1.61; C 9.45 -0.22 2.91; O 9.43 -0.65 1.56; C 6.48 8.32 2.97; O 6.72 7.84 1.66"}}, {"copies": 12, "per_nm²": 10.3, "each_further_copy_eV": {"rev-vdW-DF2": 2.36, "r²SCAN+rVV10": 2.21, "optB88-vdW": 2.29, "RPBE": 3.91, "range": "1.70 eV, 63% of their mean size (0.15 eV without RPBE)", "signs": "agree"}, "mean_of_all_copies_eV": {"rev-vdW-DF2": 1.18, "r²SCAN+rVV10": 1.09, "optB88-vdW": 1.07, "RPBE": 2.25}, "in_rev-vdW-DF2": {"copies_by_their_bonds": {"O to 2 Rh": 12}, "bonds_to_the_slab_Å": {"O–Rh": "2.02 to 2.15"}, "to_the_nearest_other_copy_Å": "2.61 to 2.94", "mean_bader_charge_e": -0.44, "work_function_eV": 3.42, "largest_move_of_a_slab_atom_Å": 0.16, "the_last_copy's_wavenumbers_cm-1": "182 246 272 304 351 392 986 1092 1128 1383 1424 1468 2906 2973 3090", "structure_Å": "C 4.03 10.49 2.86; O 4.05 9.98 1.54; C 9.38 10.48 2.94; O 9.41 10.74 1.56; C 1.50 8.26 2.94; O 1.51 8.10 1.55; C 9.32 3.36 2.73; O 9.43 2.58 1.57; C 1.29 4.61 2.72; O 1.22 5.48 1.62; C 9.45 7.10 2.67; O 9.43 8.10 1.66; C 6.80 1.30 2.57; O 6.68 0.24 1.65; C 6.76 5.07 2.92; O 6.90 4.70 1.56; C 3.91 6.49 2.59; O 4.06 5.49 1.61; C 6.56 8.37 2.89; O 6.58 7.71 1.64; C 1.27 1.05 2.65; O 1.37 0.04 1.67; C 4.08 3.01 2.98; O 4.02 2.50 1.66"}}, {"copies": 13, "per_nm²": 11.2, "each_further_copy_eV": {"rev-vdW-DF2": 4.31, "r²SCAN+rVV10": 4.25, "optB88-vdW": 4.26, "RPBE": 5.74, "range": "1.49 eV, 32% of their mean size (0.06 eV without RPBE)", "signs": "agree"}, "mean_of_all_copies_eV": {"rev-vdW-DF2": 1.42, "r²SCAN+rVV10": 1.33, "optB88-vdW": 1.31, "RPBE": 2.52}, "in_rev-vdW-DF2": {"copies_by_their_bonds": {"O to 2 Rh": 12, "O to 1 Rh": 1}, "bonds_to_the_slab_Å": {"O–Rh": "1.99 to 2.16"}, "to_the_nearest_other_copy_Å": "2.54 to 2.65", "mean_bader_charge_e": -0.43, "work_function_eV": 3.54, "largest_move_of_a_slab_atom_Å": 0.18, "the_last_copy_is_bonded": "O to 2 Rh", "the_last_copy's_wavenumbers_cm-1": "219 241 293 344 442 481 1017 1083 1112 1391 1448 1461 2889 3015 3049", "structure_Å": "C 3.91 9.86 2.58; O 4.04 10.88 1.63; C 9.53 10.45 2.89; O 9.44 11.16 1.67; C 1.66 7.91 2.98; O 1.59 8.07 1.59; C 9.64 2.72 2.91; O 9.63 3.23 1.59; C 1.15 4.68 2.69; O 1.22 5.51 1.57; C 9.58 7.50 2.58; O 9.50 8.35 1.47; C 6.65 0.25 2.90; O 6.74 -0.44 1.67; C 6.52 3.13 2.76; O 6.68 2.45 1.54; C 4.31 6.04 2.72; O 4.18 5.24 1.58; C 6.54 8.00 2.89; O 6.54 7.63 1.53; C 8.21 5.38 3.63; O 7.77 5.40 2.31; C 1.48 0.85 2.59; O 1.35 -0.15 1.61; C 3.67 2.80 3.00; O 3.78 2.67 1.61"}}, {"copies": 14, "per_nm²": 12.0, "mean_of_all_copies_eV": {"rev-vdW-DF2": 1.72, "r²SCAN+rVV10": 1.65, "optB88-vdW": 1.59, "RPBE": 2.79}, "in_rev-vdW-DF2": {"copies_by_their_bonds": {"O to 2 Rh": 9, "O to 1 Rh": 3, "O to 3 Rh": 2}, "bonds_to_the_slab_Å": {"O–Rh": "1.99 to 2.36"}, "to_the_nearest_other_copy_Å": "2.59 to 2.85", "mean_bader_charge_e": -0.44, "work_function_eV": 3.91, "largest_move_of_a_slab_atom_Å": 1.6, "the_last_copy_is_bonded": "O to 2 Rh", "the_last_copy's_wavenumbers_cm-1": "186 263 273 327 369 467 970 1077 1106 1378 1437 1469 2967 3036 3144", "structure_Å": "C 10.95 1.81 2.55; O 11.61 1.51 1.31; C 7.05 6.48 2.43; O 8.11 6.71 1.54; C 1.36 4.82 2.69; O 1.28 4.49 1.32; C 10.32 7.20 3.15; O 10.72 7.03 1.81; C 7.59 1.43 2.81; O 7.21 1.32 1.44; C 5.51 3.39 2.73; O 6.08 3.76 1.49; C 2.94 2.32 3.62; O 3.01 2.80 2.30; C 4.37 6.03 3.09; O 4.12 5.71 1.74; C 9.65 9.76 2.44; O 9.55 10.72 1.42; C 2.46 7.96 2.81; O 3.42 8.49 1.91; C 6.58 9.20 2.68; O 6.57 9.22 1.26; C 1.49 10.25 4.55; O 1.67 10.43 3.18; C 4.49 -0.23 4.16; O 4.54 0.24 2.84; C 8.92 4.28 2.82; O 9.05 4.02 1.43"}}], "denser_layers": "The search stopped once further copies bound over 3.5 eV more weakly than a lone one on PET-MAD. Beyond 12 in the cell further copies bind over 3.5 eV more weakly than a lone one in rev-vdW-DF2, so those rows are forced packings. A real layer may saturate well before that, or take up more by rebuilding the face further.", "lower_structures": ["In rev-vdW-DF2, with 14 in the cell, a start in which a copy rose out of contact with the slab ended 1.87 eV a cell lower, so that layer is at best metastable."], "whether_the_methods_agree_on_further_copies": {"margin_eV": 0.05, "on_each_member's_sign": {"agree": 9, "disagree": 0}, "on_each_pair's_order": {"agree": 26, "disagree": 0, "too_close_to_tell": 10}}, "doubts": ["Some of these results are doubtful; see the notes after them."], "notes_on_the_results": {"doubts": ["With 14 in the cell, atoms of the slab move by up to 1.6 Å, which the listed structures don't show. So those energies include a lifting of atoms or a rebuilding of the face, which wasn't searched for itself. They can lie several eV a cell above the lowest, so no further copy's energy is listed between such a row and the next."]}, "run_times": ["a search for a fragment's layers with the learned potential PET-MAD (150 atoms): 5,542 s on 16 vCPUs (AMD EPYC).", "anneals by molecular dynamics, and relaxations with a learned potential, and not DFT, 10 runs (85 to 150 atoms): 90 to 161 s each on one shared H100.", "relaxations with a learned potential, and not DFT, 10 runs (85 to 150 atoms): 1 to 2 s each on one shared H100.", "rev-vdW-DF2 relaxation of a slab in our DFT code, 41 runs (80 to 150 atoms): 63 to 922 s each on 16 vCPUs (AMD EPYC, Intel Xeon).", "rev-vdW-DF2 single point on a slab in our DFT code, with a search for lower electronic states, 12 runs (80 to 150 atoms): 36 to 933 s each on 16 vCPUs (AMD EPYC, Intel Xeon).", "r²SCAN+rVV10 single point on a slab in our DFT code, with a search for lower electronic states, 11 runs (80 to 150 atoms): 157 to 406 s each on 16 vCPUs (AMD EPYC, Intel Xeon).", "optB88-vdW single point on a slab in our DFT code, with a search for lower electronic states, 11 runs (80 to 150 atoms): 72 to 300 s each on 16 vCPUs (AMD EPYC, Intel Xeon).", "RPBE single point on a slab in our DFT code, with a search for lower electronic states, 11 runs (80 to 150 atoms): 49 to 198 s each on 16 vCPUs (AMD EPYC, Intel Xeon).", "rev-vdW-DF2 force constants of an adsorbate by finite differences in our DFT code, 10 runs (85 to 150 atoms): 719 to 1,750 s each on 16 vCPUs (AMD EPYC, Intel Xeon)."]}